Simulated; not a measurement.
{"formula": "Tb3WO6(BO3)", "space_group": "P6_3", "property": "point defect", "of": {"defect": "W on Tb's site"}, "method": {"name": "r²SCAN supercell at one k-point, searched from several starting structures in PBEsol, relaxed in VASP, given its energies by single points in our DFT code, corrected for its size, and set against HSE06's band edges", "program": "VASP 6.6.1 for the supercells' structures, with our DFT code for their energies, our DFT code for the band edges and the permittivity, our DFT code for the search for higher spins, and pydefect 0.10.1 for the correction", "known_error": "This sort of defect wasn't checked systematically, but donors' levels deeper than 0.1 eV were 0.4 eV from measured ones on average, and anion vacancies' 0.6 eV; formation energies were 0.5 eV off for Schottky and Frenkel pairs, nearly all in halides, and a like calculation of neutral oxygen vacancies was 0.8 eV off. All those tests but the oxygen vacancies' had VASP's energies for the supercells, and not our DFT code's. For those energies the cells weren't relaxed again in our DFT code, which would usually change the energies only slightly. A capture's relaxation and emission peak are more sensitive to that."}, "notes": ["Charges from +3 to −3 were calculated, in a supercell of 84 atoms whose images lie 10.0 Å apart. There, at one mean-value k-point, away from Γ, VASP relaxed 33 defect structures with PBEsol, and then, with r²SCAN, the best at each charge that the defect held. A relaxation stops, often at its first step in the second functional, once it is predicted to gain under 4 meV more in the first or 8 meV in the second, and that gain is counted. One that runs out of steps may have up to 50 meV left. The size correction (after Kumagai and Oba) uses a static permittivity of 14.2 to 15.8 by axis.", "Where W has a partly filled d or f shell, its levels are less sure, since r²SCAN misplaces such a shell.", "The remaining notes are on the crystal's structure and ground state.", "Tb is calculated as trivalent, with its 4f electrons held in the core, so their moment and levels are left out. Its PAW file is pslibrary's, regenerated with an added f projector that was set by agreement with VASP.", "Tb's filled 4f level can really lie above the anions' bands, and narrow the gap greatly.", "The gap in r²SCAN is usually too narrow, unless a real 4f level lies inside it.", "The ground state's values with spin–orbit coupling are our DFT code's without it, plus the changes that VASP finds in r²SCAN, since our DFT code can't add it with our PAW files that hold 4f electrons in the core."], "caution": "Some of these results are doubtful; see the notes after them.", "values": {"host_band_gap_eV": 4.86, "stable_charges": null, "transition_levels": [{"charges": "+3/+2", "above_valence_band_eV": 2.94, "below_conduction_band_eV": 1.92}, {"charges": "+2/+1", "above_valence_band_eV": 3.76, "below_conduction_band_eV": 1.1}, {"charges": "+1/0", "above_valence_band_eV": 3.94, "below_conduction_band_eV": 0.92}, {"charges": "0/-1", "above_valence_band_eV": null, "below_conduction_band_eV": null}, {"charges": "-1/-2", "above_valence_band_eV": null, "below_conduction_band_eV": null}], "formation_energy_with_fermi_level_at_valence_band_top_eV": {"+3": -7.94, "+2": -5.0, "+1": -1.24, "0": 2.69, "-1": null, "-2": 11.9, "-3": 17.66}, "formation_energy_with_fermi_level_in_mid_gap_eV": -0.65, "growth_for_these_energies": {"favours_the_defect": "most", "chemical_potentials_from_elements_at_0_K_eV": {"W": 0.0, "Tb": -5.54}, "in_equilibrium_with": ["solid Tb₂WO₆ from the Materials Project", "solid WO₂ from the Materials Project"]}, "opposite_growth": {"chemical_potentials_from_elements_at_0_K_eV": {"W": -7.2, "Tb": -8.1}, "in_equilibrium_with": ["O₂ gas at 1000 K and 1 bar", "solid Tb₂WO₆ from the Materials Project", "solid Tb₆WO₁₂ (structure by analogy)"], "adds_to_formation_energy_eV": 4.64}, "unpaired_electrons_outside_4f_shells": {"+3": 0, "+2": 1, "+1": 2, "0": 3, "-1": null, "-2": 1}, "capture_of_a_carrier": {"charge_before": 2, "captures": "hole", "zero_phonon_line_eV": 2.94, "relaxation_energy_eV": 1.12, "mean_phonon_energy_meV": 70, "huang_rhys_factor": 15.9, "classical_barrier_to_nonradiative_capture_eV": 0.74, "emission_peak_if_radiative_eV": 1.82, "emission_width_at_300_K_eV": 0.71}}, "structure": {"cell": {"a": 8.478, "c": 5.363}, "sites": [["Tb", "6c", 0.0833, 0.358, 0], ["W", "2b", "1/3", "2/3", 0.458], ["B", "2a", 0, 0, 0.3368], ["O", "6c", 0.0523, 0.181, 0.3462], ["O", "6c", 0.1337, 0.619, 0.2245], ["O", "6c", 0.1977, 0.7315, 0.6653]], "relaxed_in": "r²SCAN", "starting_structure": "a calculated one from the Materials Project"}, "ground_state": {"method": "r²SCAN", "program": "our DFT code", "energy_above_hull_meV_per_atom": 3, "magnetic_order_without_4f_moments": "none"}, "notes_on_the_results": {"notes": ["Aligned by the mean electrostatic potential, HSE06's valence-band top lies 0.74 eV below r²SCAN's, and its conduction-band bottom 0.40 eV above r²SCAN's, whose gap is 3.72 eV with the supercell's settings. These values leave out spin–orbit coupling, which narrows the ground state's gap by 0.06 eV. The 4f electrons of Tb are held in the core, so any band edge, level or trapping that they would bring is left out. Unless it is said below, a deep level stays put while those edges move, so its depth changes by that edge's shift.", "The formation energies and levels are from single points in our DFT code with r²SCAN, at the same k-point, on the structures that VASP relaxed: the perfect cell's and the defect's at charges of +3, +2, +1, 0, −1, −2 and −3. The elements' energies are our DFT code's too, as the chemical potentials are. The structures, the spins, the orbitals that decide which states count and the relaxation that follows a capture are VASP's. So are r²SCAN's own gap and band edges above, and the energy by which the perfect crystal traps a carrier, which therefore compares only roughly with the energies here. Our DFT code holds the 4f electrons of Tb in the core too, with an f projector that was set by agreement with VASP.", "At a charge of +3, it has 6 O at 1.80 to 2.13 Å, where Tb had 8 O at 2.26 to 2.60 Å (of which 2 O are now 3.06 to 3.21 Å away), and lies 0.3 Å off the site. At a charge of +2, with one unpaired electron and 83% of the atoms' spin on one W, it has 6 O at 1.83 to 2.10 Å, where Tb had 8 O at 2.26 to 2.60 Å (of which 2 O are now 2.99 to 3.13 Å away), and lies 0.3 Å off the site. At a charge of +1, with two unpaired electrons and 81% of the atoms' spin on one W, it has 7 O at 2.02 to 2.35 Å, where Tb had 8 O at 2.26 to 2.60 Å (of which 1 O is now 3.10 Å away). At a charge of 0, with three unpaired electrons and 68% of the atoms' spin on one W, it has 6 O at 2.00 to 2.14 Å, where Tb had 8 O at 2.26 to 2.60 Å (of which 2 O are now 3.07 to 3.16 Å away), and lies 0.3 Å off the site. At a charge of −2, with one unpaired electron and 80% of the atoms' spin on one W, it has 6 O at 2.00 to 2.24 Å, where Tb had 8 O at 2.26 to 2.60 Å (of which 3 O are now 3.21 to 3.60 Å away), and lies 1.0 Å off the site.", "The competing phases have Tb only as trivalent, so a real phase with another valence could raise the defect's least cost. These energies put the crystal 3 meV per atom above its competing phases of other formulas, which is within the functional's error, so it is taken as level with them, which narrows the chemical potentials' range or fixes them.", "Where a closed shell's last filled and first empty orbitals lay close in energy and were at least partly localised, our DFT code relaxed it in r²SCAN both without spin and as a triplet. For the charge of −1, where they lay 0.90 eV apart, the triplet was then relaxed in VASP too, and there it lies 0.06 eV higher than the closed shell. So the spin at −1 is unsure in r²SCAN. For the charge of −3, where they lay 0.54 eV apart, the triplet was then relaxed in VASP too, and there it lies 0.03 eV lower than the closed shell, and so takes its place. So the spin at −3 is unsure in r²SCAN. No state with opposed spins and no net moment was sought.", "At a charge of +2 the defect can capture a hole from the valence-band top, which frees 2.94 eV. The atoms then move, by 3.6 amu^½ Å in mass-weighted distance, and give 1.12 eV to phonons, so the emission peaks at 1.82 eV. Of that relaxation, 0.37 eV is the correction for the cell's size, mostly for the ions' polarisation beyond it. The motion and its forces are only those within the cell. By the forces that set off that motion, the phonons' mean energy is 70 meV, and so the Huang–Rhys factor is 16. That makes the band 0.66 eV wide at half its height in the cold, and 0.71 eV at 300 K. The two states' parabolas cross 0.74 eV up, which is the classical barrier to capture without light. Any error in HSE06's gap passes into these energies. Stiff modes rule the phonons' mean energy, so the Huang–Rhys factor is a lower bound. This isn't the light of a transition within W's own d or f shells, which wasn't calculated. The hole is taken from its band's edge, though by this method it first traps itself in this crystal, by 0.75 eV, which would lower the zero-phonon line by as much. In our tests in GaN, this method's emission peaks were 0.15 to 0.9 eV too low.", "The closed shell at a charge of −1 came out unstable beside a stable open one, from whose structure it wasn't started. So a lower form or spin of it may have been missed, and its energy and levels aren't settled.", "These numbers aren't settled, and are only for information. The charges that came out stable are +3, +2, +1, 0 and −2. With the Fermi level at the valence-band top, the formation energy came out at 7.42 eV at a charge of −1. Counted from the valence-band top, the runs put the level (0/−2) at 4.60 eV.", "O₂ is taken as no richer than at 1000 K and 1 bar, and all else is at 0 K. With the Fermi level less than 2.65 eV above the valence-band top its energy is below zero, so it would form until it had pushed the Fermi level back.", "At a charge of −3, where it isn't stable, the last carriers may be the band's own, which only so small a cell holds near the defect. The charge +1 is stable by only 0.09 eV, which is within this method's error, so it may not be stable at all. Its structure at a charge of −1 isn't described here, and may differ by bonds that are broken or made. Each charge's spin was chosen at a k-point that splits degenerate levels, and in PBEsol unless another came close there or a triplet was run as above, so a higher one may be the true one. Only the nearest neighbours are listed, so longer bonds may be left out. In such a compound of W, HSE06's gap may be too wide as well as too narrow, and the levels' depths err with it. The edges' error also passes into the formation energies of charged states, and of those with a shallow or localised carrier."]}, "run_times": {"this_property": ["Our DFT code, r²SCAN single point (28 atoms, 45 k-points): 21 s on 4 vCPUs (AMD EPYC).", "Our DFT code, HSE06 single point with band energies (28 atoms, 36 k-points, bands at 2 k-points): 3.3 min on 16 vCPUs (Intel Xeon).", "Our DFT code, r²SCAN single point with band energies (28 atoms, 96 k-points, bands at 4 k-points): 22 s on 4 vCPUs (Intel Xeon).", "Our DFT code, r²SCAN DFPT Γ-point phonons, permittivity and Born charges with their ground state (28 atoms, 45 k-points): 39 min on 4 vCPUs (AMD EPYC 9R45).", "pydefect, finite-size charge corrections, 40 runs: 2 to 4 s each on 4 vCPUs, summing to 1.7 min.", "Our DFT code, r²SCAN relaxation of a supercell's atoms, to compare its spins, 4 runs (84 atoms, 1 k-point): from 2.5 min (5 steps) to 26 min (spin-polarised, 12 steps) on 4 vCPUs (Intel Xeon), summing to 43 min.", "Our DFT code, r²SCAN single point, 8 runs (84 atoms, 1 k-point): from 8 s to 32 s (spin-polarised, charged cell) on 16 vCPUs (Intel Xeon), summing to 3.1 min.", "Its runs, timed or not, include those on the perfect crystal, and any on an element, but not those behind its hull of competing phases."]}}